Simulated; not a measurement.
{"formula": "ZrCoRuIn", "space_group": "F-43m", "property": "magnetic moments under pressure", "method": {"name": "r²SCAN, from cells of slightly less and more volume with the shape and atoms relaxed, at 0 K", "program": "dft", "known_error": "In our tests of r²SCAN on three strongly magnetic metals, the net moment's fall with pressure was within 12% of the measured one in two of them, but three times too small in YFe₂, and in 29 crystals whose d ln m/d ln V was 1 or more, another meta-GGA found no magnetic order in half, and typically differed by a factor of two in the rest."}, "notes": ["The remaining notes are on the crystal's structure and ground state.", "r²SCAN puts the magnetic metals Cr, Fe and Co too low in energy beside many of their compounds, so one that has been made can seem unstable, most of all where that element is among its competing phases.", "r²SCAN can give a metal moments that are too large, or that the real one lacks, and can choose the wrong order."], "structure": {"cell": {"a": 6.375}, "sites": [["Zr", "4a", 0, 0, 0], ["Co", "4c", 0.25, 0.25, 0.25], ["Ru", "4d", 0.75, 0.75, 0.75], ["In", "4b", 0.5, 0.5, 0.5]], "relaxed_in": "r²SCAN", "starting_structure": "a calculated one from the Open Quantum Materials Database"}, "values": {"log_moment_slope_with_log_volume": 4.02, "hydrostatic_bulk_modulus_GPa": 153}, "ground_state": {"method": "r²SCAN", "program": "dft", "energy_above_hull_meV_per_atom": 66, "magnetic_order": "antiferromagnetic"}, "notes_on_the_results": {"notes": ["With 2% less and more volume (steps of 0.02 in ln V), and the shape and atoms relaxed, in the same magnetic order, the pressure changes by +3.19 and −2.94 GPa, which is a bulk modulus of 153 GPa.", "The integral of the spin density's size, which is 0.39 μB per atom, changes by −8.64% when squeezed and by +7.43% when stretched, so d ln m/d ln V is 4.02."]}, "run_times": {"this_property": ["r²SCAN relaxation in a fixed cell, 5 runs (8 atoms, 864 k-points, spin-polarised): from 15 s (3 steps) to 29 s (2 steps) on 16 vCPUs, summing to 1.8 min."]}}